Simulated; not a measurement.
{"formula": "BaSi4O9", "space_group": "P-6c2", "property": "Pockels effect", "method": {"name": "r²SCAN perturbation theory for χ⁽²⁾, the Raman tensors, the Born charges and the vibrations at Γ, in a clamped cell at 0 K and at low optical frequency", "program": "The DFT code, with our own scripts for combining those by Veithen, Gonze and Ghosez's formula", "known_error": "In our tests on ten bulk crystals with gaps over 1.5 eV in r²SCAN, a main entry was typically 16% from the measured one and 0.6 to 1.3 times it, but three or four times off against films of AlN and GaN, and other entries were rougher."}, "notes": ["r is in Voigt's notation, with x along a and z along c. Symmetry gives the entries that aren't listed, and all change sign in the inverted crystal.", "Each largest value is over all polarisations of the light and directions of the field. The field's sense, which isn't given, is the one that makes r positive, and its parts' signs follow that.", "A field E changes the refractive index n by −n³rE/2.", "The remaining notes are on the crystal's structure and ground state.", "The gap in r²SCAN is typically 20 to 30% too narrow, by our tests."], "structure": {"cell": {"a": 6.511, "c": 9.376}, "sites": [["Ba", "2a", 0, 0, 0], ["Si", "2c", "1/3", "2/3", 0], ["Si", "6k", 0.4544, 0.0328, 0.25], ["O", "6k", 0.4024, 0.2567, 0.25], ["O", "12l", 0.1103, 0.4395, 0.107]], "relaxed_in": "r²SCAN", "starting_structure": "a calculated one from the Materials Project"}, "values": {"largest_r_pm_per_V": 1.1, "largest_n3r_pm_per_V": 5.12, "largest_n3r_over_the_permittivity_along_the_field_pm_per_V": 0.67, "of_the_largest_r": {"light_polarised": "along a", "field": "at θ = 90° from z and φ = 90° from x", "electrons_part_pm_per_V": 0.17, "ions_part_pm_per_V": 0.93, "clamped_permittivity_along_the_field": 7.64, "vibrations_that_give_most": [{"frequency_cm-1": 121, "part_pm_per_V": 0.67, "kinetic_energy": "65% on Ba, 21% on O and 15% on Si"}, {"frequency_cm-1": 416, "part_pm_per_V": 0.15, "kinetic_energy": "77% on O and 23% on Si"}, {"frequency_cm-1": 568, "part_pm_per_V": 0.15, "kinetic_energy": "68% on Si and 32% on O"}]}, "r_pm_per_V": {"r22": -1.1}, "electrons_parts_pm_per_V": {"r22": -0.17}, "ions_parts_pm_per_V": {"r22": -0.93}, "refractive_indices_for_light_polarised": {"across c": 1.668, "along c": 1.643}}, "ground_state": {"method": "r²SCAN", "program": "dft", "energy_above_hull_meV_per_atom": 9, "magnetic_order": "none"}, "notes_on_the_results": {"notes": ["The electrons' response keeps r²SCAN's own gap, which is about 5.1 eV on its k-mesh, though a mesh can miss the band edges. The cell is clamped, as above its acoustic resonances, so the part that a piezoelectric strain adds is left out.", "The product n³r is largest for about the same light and field as r.", "The ratio of n³r to the clamped permittivity along the field is largest for about the same light and field as r."]}, "run_times": {"this_property": ["r²SCAN DFPT Raman tensors and χ⁽²⁾ with their ground state (28 atoms, 18 k-points, 32-point k-mesh for the field's response in a reduced basis): 5.1 min on 16 vCPUs (AMD EPYC).", "r²SCAN DFPT Γ-point phonons, permittivity and Born charges with their ground state (28 atoms, 48 k-points): 9.0 min on 16 vCPUs (Intel Xeon).", "Together these used 3.8 vCPU-hours."]}}